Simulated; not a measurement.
{"formula": "Ge3Ir2S3", "space_group": "R-3", "property": "doping limits", "method": {"name": "r²SCAN supercells of the charged native defects, at one k-point, corrected for their size, and set against HSE06's band edges", "program": "VASP 6.6.1, with our DFT code for the band edges and the permittivity, and pydefect 0.10.1 for the correction", "known_error": "Where two crystals' limits differed by 0.75 eV or more, the one with the lower value had reached the higher measured carrier density in 26 of 26 p-type pairs, mostly against three oxides, and 36 of 47 n-type ones, and in wide gaps the limits can be too hopeful by 0.7 eV or more."}, "notes": ["The limits are from vacancies of Ge, Ir and S; interstitial Ge, Ir and S; the antisites Ge on Ir, Ge on S, Ir on Ge, Ir on S, S on Ge and S on Ir. Net charges are in brackets, with any spin. The elements' usual charges are no guide here, so each is taken with its electrons paired at growing charges of both signs, up to one that is too great for it, and beyond 4 only as far as its ions' full charges lead. Unpaired electrons are tried where one of those states has a level for them. A listed state needn't be the defect's stable one anywhere in the gap, and at a high charge may include carriers that the host traps beside it. A defect that rebuilds its bonds in a way that wasn't calculated may cost less, which would make a limit too hopeful. The supercell has 64 atoms, and its images lie 11.8 Å apart. There, at one mean-value k-point, away from Γ, VASP relaxed 250 defect structures with PBEsol, and then, with r²SCAN, each defect's best at each charge that it held. A relaxation stops, often at its first step in the second functional, once it is predicted to gain under 4 meV more in the first or 8 meV in the second, and that gain is counted. One that runs out of steps may have up to 50 meV left. The size correction (after Kumagai and Oba) uses a static permittivity of 16.6 to 17.0 by axis.", "A limit is the Fermi level at which the first of these native defects costs nothing, and says nothing of whether a dopant dissolves or is shallow.", "The remaining notes are on the crystal's structure and ground state.", "The gap in r²SCAN is typically 20 to 30% too narrow, by our tests."], "values": {"host_band_gap_eV": 1.59, "p_type_limit_above_valence_band_eV": -1.1, "n_type_limit_below_conduction_band_eV": 0.52, "growth_for_these_limits": "the best for each doping"}, "structure": {"cell": {"a": 11.768, "c": 14.482}, "sites": [["Ge", "18f", 0.0168, 0.1781, 0.3399], ["Ge", "18f", 0.0588, 0.6, 0.6027], ["Ir", "6c", 0, 0, 0.2482], ["Ir", "18f", 0.0004, 0.4987, 0.7528], ["S", "18f", 0.0251, 0.1881, 0.8348], ["S", "18f", 0.0508, 0.596, 0.0958]], "relaxed_in": "r²SCAN", "starting_structure": "a calculated one from the Open Quantum Materials Database"}, "ground_state": {"method": "r²SCAN", "program": "our DFT code", "energy_above_hull_meV_per_atom": 0, "magnetic_order": "none"}, "notes_on_the_results": {"notes": ["Aligned by the mean electrostatic potential, HSE06's valence-band top lies 0.20 eV below r²SCAN's, and its conduction-band bottom 0.20 eV above r²SCAN's, whose gap is 1.19 eV with the supercell's settings. These values leave out spin–orbit coupling, which hardly changes the ground state's gap. The chemical potentials are bounded by the crystal's competing phases, calculated in our DFT code with r²SCAN at 0 K. Any lower form of its own formula is ignored.", "p-type limit: −1.10 eV, counted from the valence-band top into the gap, and so inside the band. Only with the Fermi level there would interstitial Ge (2+) and S on Ge (2+) cost nothing. This is in the growth that favours p-type doping most, with chemical potentials, counted from the elements at 0 K, of −0.42 eV for Ge, −0.27 eV for Ir and −0.97 eV for S, in equilibrium with solid Ir₄Ge₅ from the Materials Project.", "In that growth, with the Fermi level at the valence-band top, the formation energies, in the order in which the donors would pin it, are 2.21 eV for interstitial Ge (2+), 2.21 eV for S on Ge (2+), 2.73 eV for the S vacancy (2+), 4.27 eV for interstitial Ir (3+), 4.29 eV for Ge on S (3+, spin 1/2), 6.08 eV for interstitial Ge (4+), 6.40 eV for interstitial S (4+), 4.86 eV for Ge on Ir (3+), 3.43 eV for Ge on S (2+, spin 1), 1.73 eV for S on Ge (+, spin 1/2), 5.24 eV for S on Ir (3+), 5.27 eV for Ir on S (3+), 5.56 eV for the Ir vacancy (3+), 3.84 eV for interstitial Ir (2+, spin 1/2), 3.86 eV for Ge on Ir (2+, spin 1/2), 5.95 eV for Ir on Ge (3+), 4.32 eV for interstitial S (2+), 4.36 eV for S on Ir (2+, spin 1/2), 4.79 eV for the Ge vacancy (2+), 4.88 eV for the Ir vacancy (2+, spin 1/2), 2.53 eV for interstitial Ge (+, spin 1/2), 2.63 eV for the S vacancy (+, spin 1/2), 2.78 eV for Ir on Ge (+), 2.80 eV for Ge on S (+, spin 3/2), 3.01 eV for Ge on Ir (+), 3.32 eV for S on Ir (+), 3.38 eV for Ir on S (+, spin 1), 3.67 eV for the Ge vacancy (+, spin 1/2), 3.81 eV for the Ir vacancy (+) and 4.00 eV for interstitial Ir (+). Where a defect costs more at a greater charge, by these energies it never takes that charge with the Fermi level in the gap. Interstitial Ge (2+) has 2 S at 2.42 to 2.51 Å, 1 Ge at 2.71 Å and 2 Ir at 2.75 to 2.78 Å.", "n-type limit: 0.52 eV, counted from the conduction-band bottom into the gap. With the Fermi level there, interstitial S (2−) and Ge on S (2−) cost nothing. This is in the growth that favours n-type doping most, with chemical potentials, counted from the elements at 0 K, of −0.27 eV for Ge, −0.46 eV for Ir and −1.00 eV for S, in equilibrium with solid Ir₄Ge₅ from the Materials Project.", "In that growth, with the Fermi level at the conduction-band bottom, the formation energies, in the order in which the acceptors would pin it, are −1.04 eV for interstitial S (2−), −1.04 eV for Ge on S (2−), 0.18 eV for interstitial Ge (4−), 0.34 eV for interstitial Ir (4−, spin 1/2), 0.70 eV for interstitial Ge (5−, spin 1/2), 0.79 eV for S on Ir (5−), 0.48 eV for interstitial Ir (3−), 0.52 eV for interstitial Ge (3−, spin 1/2), 0.74 eV for the Ge vacancy (4−), 0.75 eV for the Ge vacancy (3−, spin 1/2), 1.02 eV for S on Ir (4−, spin 1/2), 0.96 eV for the Ir vacancy (3−), 0.67 eV for S on Ge (2−), 1.03 eV for Ir on S (3−), 1.49 eV for Ir on S (4−, spin 1/2), 1.83 eV for Ir on Ge (4−, spin 1/2), 2.63 eV for the S vacancy (5−, spin 1/2), 0.53 eV for Ge on S (−, spin 1/2), 1.08 eV for the Ge vacancy (2−, spin 1), 1.08 eV for interstitial Ge (2−), 2.18 eV for the S vacancy (4−, spin 1), 1.73 eV for Ir on Ge (3−), 1.94 eV for the S vacancy (3−, spin 1/2), 2.02 eV for S on Ir (3−), 1.38 eV for Ir on S (2−, spin 1/2), 1.55 eV for the Ir vacancy (2−, spin 1/2), 1.76 eV for interstitial Ir (2−, spin 1/2), 1.89 eV for the S vacancy (2−, spin 1), 2.28 eV for Ir on Ge (2−, spin 3/2), 1.17 eV for S on Ge (−, spin 1/2), 2.55 eV for S on Ir (2−, spin 1/2), 1.43 eV for Ir on S (−), 2.01 eV for the Ge vacancy (−, spin 1/2), 2.13 eV for interstitial Ge (−, spin 1/2), 2.20 eV for the S vacancy (−, spin 1/2), 2.30 eV for the Ir vacancy (−), 2.74 eV for Ir on Ge (−, spin 1), 2.92 eV for Ge on Ir (−), 3.26 eV for interstitial Ir (−, spin 1) and 3.29 eV for S on Ir (−, spin 1). Where a defect costs more at a greater charge, by these energies it never takes that charge with the Fermi level in the gap. Interstitial S (2−) has 3 Ge at 2.42 to 2.57 Å.", "The Ge vacancy (4+), the Ge vacancy (3+), the S vacancy (4+), the S vacancy (3+), interstitial Ge (3+), interstitial S (+), interstitial S (3+), Ge on S (4+), Ir on Ge (2+), Ir on S (5+), Ir on S (2+), Ir on S (4+), S on Ge (4+) and S on Ge (3+) are left out, since each doesn't hold that charge here, and takes electrons from the valence band or from distant atoms. Interstitial S (4−), interstitial S (3−), Ge on Ir (3−), Ge on Ir (2−), Ge on S (4−), Ge on S (3−), S on Ge (4−) and S on Ge (3−) are left out, since each doesn't hold that charge here, and gives electrons to the conduction band or to distant atoms. Whether a defect holds a charge was tested only in PBEsol or r²SCAN, so a state that is left out might be held with the Fermi level between r²SCAN's band edge and HSE06's. The p-type limit lies beyond r²SCAN's own band edge, so such a state could pin the Fermi level sooner. A hole or an electron in a wide orbital that is made of a band's own states is taken to move with that band's edge from r²SCAN to HSE06. The formation energies above include that change, which is 0.41 eV for the Ge vacancy (2+), 0.41 eV for the Ir vacancy (3+), 0.20 eV for the Ir vacancy (2+, spin 1/2), 0.41 eV for Ge on Ir (3+), 0.20 eV for Ge on Ir (2+, spin 1/2), 0.61 eV for Ge on S (2+, spin 1), 0.81 eV for Ge on S (3+, spin 1/2), 0.41 eV for Ge on S (+, spin 3/2), 0.41 eV for Ir on Ge (3+), 0.41 eV for Ir on S (3+), 0.41 eV for S on Ir (3+), 0.20 eV for S on Ir (2+, spin 1/2), 0.20 eV for the S vacancy (2−, spin 1), 0.60 eV for the S vacancy (4−, spin 1), 0.20 eV for the S vacancy (−, spin 1/2), 0.40 eV for the S vacancy (3−, spin 1/2), 0.80 eV for the S vacancy (5−, spin 1/2), 0.20 eV for interstitial Ge (5−, spin 1/2), 0.20 eV for Ge on S (−, spin 1/2), 0.20 eV for Ir on S (2−, spin 1/2) and 0.20 eV for Ir on S (4−, spin 1/2). Far inside a band, a charge state that wasn't calculated can form first. So may one that the defect doesn't hold at the band's edge. Such a limit can therefore be too hopeful, by up to about 1 eV."]}, "run_times": {"this_property": ["Our DFT code, HSE06 single point with band energies (32 atoms, 32 k-points, bands at 1 k-point): 3.4 min on 32 vCPUs (AMD EPYC).", "Our DFT code, r²SCAN single point with band energies (32 atoms, 32 k-points, bands at 4 k-points): 11 s on 16 vCPUs (AMD EPYC).", "Our DFT code, r²SCAN DFPT Γ-point phonons, permittivity and Born charges with their ground state (32 atoms, 54 k-points, further k-points of its own for the field's response): 12 s on one H100 GPU.", "pydefect, finite-size charge corrections, 340 runs: 1 to 4 s each on 4 vCPUs, summing to 12 min.", "Its runs, timed or not, include those on the perfect crystal, and any on an element, but not those behind its hull of competing phases."]}}